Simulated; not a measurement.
{"formula": "SrMg11", "space_group": "I4_1/amd", "property": "Bader charges", "method": {"name": "r²SCAN, with Bader's analysis of the density", "program": "our DFT code", "known_error": "In our tests on over 100 crystals, our DFT code's and VASP's mean charges of an element differed by 0.01 e in the median, and by about 0.3 e at most, in perchlorates, where our DFT code's match a calculation with all the electrons."}, "notes": ["A Bader charge is not an oxidation state: in a salt it's usually smaller, and in an alloy it also counts how the atoms share the space.", "Our own script averages the atoms' charges, and gives any maximum of the density on a bond between two like atoms of a non-metal or metalloid to those atoms.", "Electrons between the atoms, as in an electride, count as an atom's unless the density has a maximum there."], "caution": "Some of these results are doubtful; see the notes after them.", "structure": {"origin_choice": 2, "cell": {"a": 12.38, "c": 7.955}, "sites": [["Sr", "4a", 0, 0.75, 0.125], ["Mg", "4b", 0, 0.25, 0.375], ["Mg", "8d", 0, 0, 0.5], ["Mg", "32i", 0.1235, 0.045, 0.1817]], "relaxed_in": "r²SCAN", "starting_structure": "a calculated one from the Alexandria database"}, "values": {"mean_charges_e": {"Sr": 1.33, "Mg": null}, "mean_basin_volumes_Å3": {"Sr": 24.5, "Mg": 24.2}, "electrons_outside_the_atoms_per_formula_unit": null}, "ground_state": {"method": "r²SCAN", "program": "our DFT code", "energy_above_hull_meV_per_atom": 11, "magnetic_order": "none"}, "notes_on_the_results": {"notes": ["The density has maxima away from the nuclei, whose 1.27 electrons per formula unit belong to no atom.", "Some are so faint that a small change of the density could remove them. Mg has −0.01 e with them and about −0.12 without, so its charge is not settled.", "The basins leave out 5% of the cell, where the density is under 0.001 electrons per bohr³ or belongs to no atom."]}, "run_times": {"this_property": ["Our DFT code, r²SCAN single point with Bader charges (24 atoms, 160 k-points): 44 s on 16 vCPUs (AMD EPYC)."]}}